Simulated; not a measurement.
{"formula": "Mg4ZrPd5", "space_group": "P4/mmm", "property": "Bader charges", "method": {"name": "r²SCAN, with Bader's analysis of the density", "program": "our DFT code", "known_error": "In our tests on over 100 crystals, our DFT code's and VASP's mean charges of an element differed by 0.01 e in the median, and by about 0.3 e at most, in perchlorates, where our DFT code's match a calculation with all the electrons."}, "notes": ["Sites are numbered by element in the order of the structure's list, and are given only where an element's atoms differ by 0.05 e or more.", "A Bader charge is not an oxidation state: in a salt it's usually smaller, and in an alloy it also counts how the atoms share the space.", "Our own script averages the atoms' charges, and gives any maximum of the density on a bond between two like atoms of a non-metal or metalloid to those atoms.", "Electrons between the atoms, as in an electride, count as an atom's unless the density has a maximum there."], "caution": "The crystal's structure or ground state is in some doubt; see the notes after the results.", "structure": {"cell": {"a": 3.11, "c": 16.776}, "sites": [["Mg", "2g", 0, 0, 0.2108], ["Mg", "2g", 0, 0, 0.4039], ["Zr", "1a", 0, 0, 0], ["Pd", "1d", 0.5, 0.5, 0.5], ["Pd", "2h", 0.5, 0.5, 0.1122], ["Pd", "2h", 0.5, 0.5, 0.3077]], "relaxed_in": "r²SCAN", "starting_structure": "a calculated one from the Alexandria database"}, "values": {"mean_charges_e": {"Mg": 1.58, "Zr": 1.46, "Pd": -1.56}, "charges_of_unlike_sites_e": {"Pd1": -1.59, "Pd2": -1.49, "Pd3": -1.61}, "mean_basin_volumes_Å3": {"Mg": 5.5, "Zr": 14.5, "Pd": 25.1}}, "ground_state": {"method": "r²SCAN", "program": "our DFT code", "energy_above_hull_meV_per_atom": 10, "magnetic_order": "antiferromagnetic", "kind_of_order_is_decided_in_this_method": false}, "notes_on_the_results": {"notes": ["The remaining notes are on the crystal's structure and ground state.", "The magnetic order is undecided, since the lowest states are too close to rank with confidence. DFT often gives a metal weak moments that the real one lacks, so this one's may not be real."]}, "run_times": {"this_property": ["Our DFT code, r²SCAN single point with Bader charges (20 atoms, 256 k-points, spin-polarised): 53 s on 16 vCPUs (AMD EPYC)."]}}